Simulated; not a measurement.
{"formula": "NaBiSi2O6", "space_group": "C2/c", "property": "refractive index and optical absorption", "method": {"name": "r²SCAN by independent particles, moved to HSE06's gap, without excitons, local fields, phonons or spin–orbit coupling", "program": "dft", "known_error": "In our tests on 54 crystals with direct gaps over 1.2 eV, it missed the refractive index measured below the gap by 3% on average, while Abbe numbers were about a quarter too high, and absorption near the edge was often only half the measured."}, "notes": ["If p, d or f levels of Bi form a band edge, spin–orbit coupling mixes them, which can shrink the spread between polarisations.", "The onsets share the error of HSE06's gap. In our tests on 56 compounds of Tl, Pb or Bi, HSE06 without spin–orbit coupling missed the measured gap by 0.5 eV on average, and was usually too wide.", "Coordinates of k are in the reciprocal axes of the conventional cell.", "The remaining notes are on the crystal's structure and ground state.", "With spin–orbit coupling a gap in r²SCAN is usually too narrow, so it needn't be nearer the real one than the gap without."], "caution": "Some of these results are doubtful; see the notes after them.", "values": {"refractive_index_at_long_wavelengths": 1.8, "electronic_permittivity": 3.24, "refractive_index_at_589_nm": 1.83, "refractive_index_at_589_nm_by_polarisation": {"at 34° from a": 1.79, "along b": 1.8, "at 47° from c": 1.88}, "birefringence_at_long_wavelengths": 0.085, "birefringence_at_589_nm": 0.092, "abbe_number": 40, "onset_of_direct_absorption_at_1_per_μm_eV": 5.14, "onset_above_band_gap_eV": 0.03, "onset_of_direct_absorption_at_10_per_μm_eV": 5.6, "direct_absorption_at_589_nm_per_μm": 0, "efficiency_of_an_ideal_solar_cell_0.5_μm_thick_by_direct_absorption_percent": 0.0}, "structure": {"cell": {"a": 10.293, "b": 9.545, "c": 5.282, "beta": 103.63}, "sites": [["Na", "4e", 0, 0.0895, 0.25], ["Bi", "4e", 0, 0.7136, 0.25], ["Si", "8f", 0.2211, 0.4072, 0.2565], ["O", "8f", 0.1179, 0.1133, 0.67], ["O", "8f", 0.1351, 0.2693, 0.1655], ["O", "8f", 0.1792, 0.4772, 0.5136]], "relaxed_in": "r²SCAN", "starting_structure": "a calculated one from the Alexandria database"}, "ground_state": {"method": "r²SCAN", "program": "dft", "energy_above_hull_meV_per_atom": 20, "magnetic_order": "none"}, "notes_on_the_results": {"notes": ["Every transition is moved up by 0.85 eV, which makes the least direct gap 5.11 eV, as in HSE06. That is also its band gap.", "The transition across r²SCAN's least direct gap, at the zone-boundary point k = (1, 0, 0), is allowed: its Kane energy 2|p|²/m is 1.13 eV, as a mean over polarisations.", "Some polarisation reaches 1 per μm at 5.11 eV, and at 5.55 eV all of them do, a spread of 0.44 eV. The first polarisation lies at 25° from a and the last along b, 90° apart.", "Up to 12 eV, the mean ε₂, smoothed by 0.1 eV, has peaks of 0.97 at 5.7 eV and 6.0 at 7.7 eV.", "Spin–orbit coupling, which is left out, narrows the least direct gap by 0.46 eV, and may move the onsets by as much.", "The remaining notes are on the crystal's structure and ground state.", "Without spin–orbit coupling, a wide gap in r²SCAN of an oxide of Bi is typically within about 10% of the measured edge of absorption."]}, "run_times": {"this_property": ["HSE06 single point with band energies (20 atoms, 24 k-points, bands at 4 k-points): 23 s on 16 vCPUs (AMD EPYC).", "r²SCAN single point with independent-particle optics (20 atoms, 75 k-points, 125 bands, k·p interpolation between the k-points): 91 s on 4 vCPUs (Intel Xeon).", "r²SCAN single point with independent-particle optics (20 atoms, 75 k-points, 1 k-point for the optics, 34 empty bands): 19 s on 4 vCPUs (Intel Xeon).", "Together these used 13 vCPU-minutes."]}}